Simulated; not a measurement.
{"formula": "CoSbS", "space_group": "P2_13", "property": "Raman spectrum", "method": {"name": "harmonic modes at Γ, from force constants, Born charges and Raman tensors by perturbation theory in r²SCAN, with Placzek's formula for a powder's areas at 532 nm and 300 K, off resonance", "program": "The DFT code, with our own scripts for the modes, their symmetries and their areas", "known_error": "In our tests on 40 insulators, half of 110 measured Raman lines were met within 1.4%, and nine in ten within 7%; the line of largest area was the one that is measured strongest in 8 of 10 crystals (whose spectra we took from memory), and no efficiency was set against a measured one."}, "notes": ["Strongest means of largest area. Widths aren't calculated, and a narrow line may stand taller.", "Only a few kinds of bond are examined in naming a mode's motion, so it may also stretch others.", "Polar modes are given at their transverse frequencies, with only the Raman area that is scattered within about 15 cm⁻¹ of those. Their longitudinal and oblique waves scatter at other frequencies, and are left out of the lines, the total and the shares.", "Stability away from Γ wasn't calculated.", "The values leave out spin–orbit coupling.", "The remaining notes are on the crystal's structure and ground state.", "A real form can lie above another if it is made at high pressure or temperature. DFT can also misrank two forms, as r²SCAN puts rutile above anatase, and hcp Co above bcc."], "caution": "Some of these results are doubtful; see the notes after them.", "values": {"lines_allowed_by_symmetry": 14, "strongest_line_cm-1": 230, "strongest_line_percent_of_area": 37, "strongest_line_efficiency_1e-9_per_cm_per_sr": 28000, "total_efficiency_1e-9_per_cm_per_sr": 76000, "lines": [{"frequency_cm-1": 119, "symmetry": "A", "area_percent_of_strongest": 36, "kinetic_energy_and_motion": "Sb 87%"}, {"frequency_cm-1": 128, "symmetry": "T", "area_percent_of_strongest": 1, "kinetic_energy_and_motion": "Sb 73%, Co 18%"}, {"frequency_cm-1": 133, "symmetry": "E", "area_percent_of_strongest": 3, "kinetic_energy_and_motion": "Sb 83%, Co 15%"}, {"frequency_cm-1": 165, "symmetry": "T", "area_percent_of_strongest": 2, "kinetic_energy_and_motion": "Sb 94%"}, {"frequency_cm-1": 219, "symmetry": "T", "area_percent_of_strongest": 1, "kinetic_energy_and_motion": "Co 38%, Sb 34%, S 28%"}, {"frequency_cm-1": 230, "symmetry": "A", "area_percent_of_strongest": 100, "kinetic_energy_and_motion": "Co 88%"}, {"frequency_cm-1": 231, "symmetry": "T", "area_percent_of_strongest": 7, "kinetic_energy_and_motion": "Co 73%, Sb 18%"}, {"frequency_cm-1": 231, "symmetry": "E", "area_percent_of_strongest": 13, "kinetic_energy_and_motion": "Co 49%, S 38%"}, {"frequency_cm-1": 256, "symmetry": "T", "area_percent_of_strongest": 4, "kinetic_energy_and_motion": "Co 81%"}, {"frequency_cm-1": 287, "symmetry": "E", "area_percent_of_strongest": 15, "kinetic_energy_and_motion": "S 61%, Co 36%; stretches Co–S"}, {"frequency_cm-1": 297, "symmetry": "T", "area_percent_of_strongest": "<1", "kinetic_energy_and_motion": "S 92%; stretches Co–S"}, {"frequency_cm-1": 313, "symmetry": "T", "area_percent_of_strongest": 2, "kinetic_energy_and_motion": "S 56%, Co 42%; stretches Co–S"}, {"frequency_cm-1": 332, "symmetry": "A", "area_percent_of_strongest": 80, "kinetic_energy_and_motion": "S 92%"}, {"frequency_cm-1": 354, "symmetry": "T", "area_percent_of_strongest": 4, "kinetic_energy_and_motion": "S 85%"}], "optical_modes_by_where_symmetry_allows_them": {"Raman": "3A + 3E", "Raman and infrared": "8T"}, "mean_electronic_permittivity": 20.7}, "structure": {"cell": {"a": 5.832}, "sites": [["Co", "4a", 0.017, 0.017, 0.017], ["Sb", "4a", 0.3734, 0.3734, 0.3734], ["S", "4a", 0.6216, 0.6216, 0.6216]], "relaxed_in": "r²SCAN", "starting_structure": "a calculated one from the Materials Project"}, "ground_state": {"method": "r²SCAN", "program": "dft", "energy_above_hull_meV_per_atom": 21, "magnetic_order": "none"}, "notes_on_the_results": {"notes": ["The line at 332 cm⁻¹ is 80% as strong as the strongest, so a small error could make them change places.", "A spectrum might not resolve the strongest and the lines at 230.9 and 231.1 cm⁻¹. As one line, they would have an efficiency of 33962 × 10⁻⁹ per cm and steradian, but only vibrations that symmetry makes equal count as one line here.", "In the vibration at 230 cm⁻¹, with the largest move of an atom taken as 0.1 Å, the first-order changes of length include +0.04 Å for Co–S (2.34 Å long), +0.04 Å for Sb–S (2.51 Å long) and −0.06 Å for Co–Sb (2.51 Å long).", "With a least direct gap of only 1.00 eV in r²SCAN, the Raman strengths are rough, and in our test a gap of 1.2 eV gave ZnO the wrong strongest line. They grow fast as a gap narrows, so any error in the gap shows in them, and a laser of 2.33 eV that is near the real gap, or above it, gives other strengths, by resonance.", "The remaining notes are on the crystal's structure and ground state.", "The crystal lies 21 meV per atom above another structure of this formula, a measured one (COD 9004094) in space group Pbca.", "Without spin–orbit coupling, a narrow gap in r²SCAN of a compound of Sb, Te, Hg or Tl can be too wide as well as too narrow."]}, "run_times": {"this_property": ["r²SCAN DFPT Γ-point phonons, permittivity and Born charges with their ground state (12 atoms, 108 k-points, further k-points of its own for the field's response): 40 s on 16 vCPUs (AMD EPYC).", "r²SCAN DFPT Raman tensors and χ⁽²⁾ with their ground state (12 atoms, 4×4×4 k-mesh, 7×7×7 k-mesh for the density and further k-points of its own for the field's response): 2.1 min on 16 vCPUs (Intel Xeon).", "Together these used 45 vCPU-minutes."]}}